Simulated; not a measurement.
{"series": "A molecule breaks one of a surface atom's bonds (the etchant: H₂O; the proton's relay: NH₃; the atom's end groups: (OH)₃; the atom's bonds to the solid: 1; the earlier steps: 2 × H₂O; the kind of bond: one to the solid)", "what_changes": "the surface and its site", "about": "These values are gathered from the members' own records, and the series may have further members that aren't given here. A pair of members is compared in the methods that have both. The methods disagree on it if two put it in opposite orders, each by more than any stated margin, and it's otherwise too close to tell if one is within that margin. Signs are counted likewise. A percentage is null where the mean size is within the margin. Agreement between methods doesn't show that they're right.", "quantities": [{"quantity": "the reaction energy, in eV", "methods_and_checks": [{"for": ["Si(100)-(2×1), with one H on each dimer atom; site 1; (*Si)Si(OH)₃; bond to *Si (a back bond)"], "about": "Plane-wave PAW DFT on slabs in the DFT code, with no zero-point terms. A learned potential proposed the structures, r²SCAN+rVV10 converged them, and any other method is a single point on those. Where 17 saddles from the same search were set against experiments, mostly for small molecules on silicon and metals, r²SCAN+rVV10's energy from the gas was off by 0.38 eV on average (70% of their mean size), and too low in 16. Against seven measured activation energies of eliminations from silanes, halodisilanes and germanes in the gas, r²SCAN+rVV10 with zero-point terms was off by 0.18 eV on average (8%), and missed our mark on the changes between like reactions (0.28 eV off, or about 100% of their mean size). On those molecules ωB97M-V (7%) and CCSD(T) (5%) met our marks. The highest step of one atom's removal didn't predict the measured activation energies of eight whole etches of Si and SiO₂, and missed our mark. Three of those, all by halogens or their atoms, had a stage for which no path to a stable product was found, and the other five were off by 0.8 eV on average (about 80%). RPBE has no dispersion term, so can put a state that dispersion binds, as it does a large adsorbed molecule, far too high. The methods' agreement is therefore also counted without it. A value “on a cluster” is a hybrid's on the slab, corrected to the named method on a cluster that is cut from it, and so isn't independent of that hybrid's."}, {"for": ["β-Si₃N₄(0001) with 6.0 NH₂ and 6.0 NH per nm²; site 1; (*N)Si(OH)₃; bond to *N (a back bond)"], "about": "Plane-wave PAW DFT on slabs in the DFT code, with no zero-point terms. A learned potential proposed the structures, r²SCAN+rVV10 converged them, and any other method is a single point on those. Where 17 saddles from the same search were set against experiments, mostly for small molecules on silicon and metals, r²SCAN+rVV10's energy from the gas was off by 0.38 eV on average (70% of their mean size), and too low in 16. Against seven measured activation energies of eliminations from silanes, halodisilanes and germanes in the gas, r²SCAN+rVV10 with zero-point terms was off by 0.18 eV on average (8%), and missed our mark on the changes between like reactions (0.28 eV off, or about 100% of their mean size). On those molecules ωB97M-V (7%) and CCSD(T) (5%) met our marks. The highest step of one atom's removal didn't predict the measured activation energies of eight whole etches of Si and SiO₂, and missed our mark. Three of those, all by halogens or their atoms, had a stage for which no path to a stable product was found, and the other five were off by 0.8 eV on average (about 80%). RPBE has no dispersion term, so can put a state that dispersion binds, as it does a large adsorbed molecule, far too high. The methods' agreement is therefore also counted without it."}], "members": [{"member": "Si(100)-(2×1), with one H on each dimer atom; site 1; (*Si)Si(OH)₃; bond to *Si (a back bond)", "note": "Its own record lists a doubt. Earlier steps left its group in a pit, and the value includes the relief of any strain there.", "r²SCAN+rVV10": -1.1, "CCSD(T) on a cluster": -1.1, "HSE06-D3(BJ)": -0.88, "rev-vdW-DF2": -0.99, "RPBE": -1.63, "ωB97M-V": -1.09}, {"member": "β-Si₃N₄(0001) with 6.0 NH₂ and 6.0 NH per nm²; site 1; (*N)Si(OH)₃; bond to *N (a back bond)", "note": "Its own record lists a doubt.", "r²SCAN+rVV10": -0.1, "HSE06-D3(BJ)": 0.0, "rev-vdW-DF2": -0.1, "RPBE": -0.89, "ωB97M-V": -0.08}], "agreement": {"margin": 0.03, "all methods but CCSD(T) on a cluster and RPBE": {"on_each_member's_sign": {"agree": 1, "disagree": 0, "too_close_to_tell": 1}, "on_each_pair's_order": {"agree": 1, "disagree": 0}}, "all methods": {"on_each_member's_sign": {"agree": 1, "disagree": 0, "too_close_to_tell": 1}, "on_each_pair's_order": {"agree": 1, "disagree": 0}}, "HSE06-D3(BJ) against r²SCAN+rVV10": {"on_each_member's_sign": {"agree": 1, "disagree": 0, "too_close_to_tell": 1}, "on_each_pair's_order": {"agree": 1, "disagree": 0}, "mean_difference": 0.16, "mean_absolute_difference_as_percent_of_the_mean_size": 26.7, "mean_absolute_difference_in_changes_between_members_as_percent_of_their_mean_size": 12.0}, "rev-vdW-DF2 against r²SCAN+rVV10": {"on_each_member's_sign": {"agree": 2, "disagree": 0}, "on_each_pair's_order": {"agree": 1, "disagree": 0}, "mean_difference": 0.055, "mean_absolute_difference_as_percent_of_the_mean_size": 9.2, "mean_absolute_difference_in_changes_between_members_as_percent_of_their_mean_size": 11.0}, "ωB97M-V against r²SCAN+rVV10": {"on_each_member's_sign": {"agree": 2, "disagree": 0}, "on_each_pair's_order": {"agree": 1, "disagree": 0}, "mean_difference": 0.015, "mean_absolute_difference_as_percent_of_the_mean_size": 2.5, "mean_absolute_difference_in_changes_between_members_as_percent_of_their_mean_size": 1.0}, "RPBE against r²SCAN+rVV10": {"on_each_member's_sign": {"agree": 2, "disagree": 0}, "on_each_pair's_order": {"agree": 1, "disagree": 0}, "mean_difference": -0.66, "mean_absolute_difference_as_percent_of_the_mean_size": 110.0, "mean_absolute_difference_in_changes_between_members_as_percent_of_their_mean_size": 26.0}}}]}